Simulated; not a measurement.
{"formula": "BaAg2BiSb", "space_group": "P4/nmm", "property": "orbital make-up of the electronic states", "method": {"name": "r²SCAN+rVV10, with Löwdin's projections of the states", "program": "our DFT code", "known_error": "In our tests on 61 crystals, our DFT code and VASP agreed within 0.05 eV on a centre and 1 point on a share nine times in ten, but another choice of orbitals often changes a share by 10 to 60% of itself, and typically moves a centre by 0.1 eV, or by 0.3 for an early metal's d and 0.7 for a metal's p."}, "notes": ["Our DFT code projects the states on free atoms' orbitals, made orthogonal by Löwdin's method, and our own script averages over energy, so counts and shares are approximate.", "A shell's centre is the mean energy of the middle 80% of its filled states, over all its element's atoms, and its marks are the means around their 10% and 90% points. Its count includes its share of the bonds, so a formally empty shell has one too.", "Energies are from the Fermi level, and states are counted down to −12 eV, or −17 for Ba 5p, Bi 6s, Bi 6p, Sb 5s and Sb 5p. A shell may have gaps between its marks, so its centre is a mean and needn't be a level. Weight in a distant band can pull a mark far out, and the centre too.", "Densities of states are of both spins, and are converged to about 5%, except beside narrow peaks and in dips. Those at the Fermi level are averaged over about 0.1 eV, so beside a steep edge they take in its tail.", "The rest of the states lies in shells that aren't named, such as most elements' outer s, or in no orbital, as between the atoms. Most metals' empty p shells aren't projected on, so their neighbours' counts and shares take in part of that weight.", "The empty d shell of Ba is projected on for the shares, and not for the counts.", "The d shell of Ba is wide enough to take in part of the neighbours' states, so its weight at the Fermi level can be too high.", "These states are calculated without spin–orbit coupling, which would split Ba 5p, Bi 6p and Sb 5p."], "structure": {"origin_choice": 2, "cell": {"a": 4.825, "c": 11.917}, "sites": [["Ba", "2c", 0.25, 0.25, 0.2332], ["Ag", "2a", 0.75, 0.25, 0], ["Ag", "2c", 0.25, 0.25, 0.6448], ["Bi", "2b", 0.75, 0.25, 0.5], ["Sb", "2c", 0.25, 0.25, 0.8713]], "relaxed_in": "r²SCAN+rVV10", "starting_structure": "a calculated one from the Open Quantum Materials Database"}, "values": {"filled_shells": {"Ba 5p": {"electrons_per_atom": 6.0, "centre_eV": -13.85, "lower_mark_eV": -13.9, "upper_mark_eV": -13.6}, "Ag 4d": {"electrons_per_atom": 9.8, "centre_eV": -4.87, "lower_mark_eV": -5.5, "upper_mark_eV": -3.8}, "Bi 6s": {"electrons_per_atom": 1.9, "centre_eV": -10.95, "lower_mark_eV": -12.3, "upper_mark_eV": -5.5}, "Bi 6p": {"electrons_per_atom": 3.7, "centre_eV": -2.74, "lower_mark_eV": -6.1, "upper_mark_eV": -0.6}, "Sb 5s": {"electrons_per_atom": 1.7, "centre_eV": -9.4, "lower_mark_eV": -9.9, "upper_mark_eV": -5.2}, "Sb 5p": {"electrons_per_atom": 4.4, "centre_eV": -2.42, "lower_mark_eV": -5.3, "upper_mark_eV": -0.6}}, "states_at_the_fermi_level_per_eV_per_atom": 0.27, "mean_states_per_eV_per_atom_in_ranges_from_the_fermi_level": {"−1.5 to 0 eV": 0.49, "−0.3 to 0 eV": 0.36, "0 to 0.3 eV": 0.23, "0 to 1.5 eV": 0.16}, "shares_at_the_fermi_level_percent": {"Bi 6p": 35, "Sb 5p": 31, "Ba 5d": 14, "Ag 4d": 10, "Bi 6s": 3, "Sb 5s": 1, "the rest": 6}, "states_at_the_fermi_level_per_eV_per_atom_of_its_element": {"Ba 5d": 0.2, "Ag 4d": 0.069, "Bi 6s": 0.038, "Bi 6p": 0.48, "Sb 5s": 0.009, "Sb 5p": 0.43}}, "ground_state": {"method": "r²SCAN+rVV10", "program": "our DFT code", "energy_above_hull_meV_per_atom": 0, "magnetic_order": "none"}, "notes_on_the_results": {"notes": ["Within 1.5 eV of the Fermi level the density of states, per eV and atom and averaged over about 0.1 eV, is highest (0.71) at the lower end of that range. Within 1.5 eV of the Fermi level it is lowest (0.10) at +0.70 eV."]}, "run_times": {"this_property": ["Our DFT code, r²SCAN+rVV10 single point with density of states, 2 runs (10 atoms, 192 k-points, 1,176-point k-mesh for the density of states): 26 to 28 s each on 16 vCPUs (AMD EPYC).", "Of these, the runs added for the analysis of the shells (methods run: r²SCAN+rVV10) used 6.9 vCPU-minutes.", "Of these, the runs added for the analysis of the Fermi level (methods run: r²SCAN+rVV10) used 7.5 vCPU-minutes.", "A calculation may also rest on runs that weren't added for it."]}}